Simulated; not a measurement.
{"layers_of": "MoCp", "formula": "MoC5H5", "series": "Only the coverage changes.", "abbreviations": {"Cp": "cyclopentadienyl, C5H5"}, "face": "β-Mo₂N(001)", "about": "Part of a network of reactions for the thermal atomic layer deposition of Mo2N on itself. The slab was cut from the crystal at rev-vdW-DF2's lattice (a = 4.244, c = 7.987 Å), and is 10.3 Å thick, with its lowest 67% of atoms held and Mo and N outermost. In rev-vdW-DF2 it had the lowest surface energy of 12 endings with the film's own formula, of 8 low-index faces that aren't polar, each in its smallest cell. In rev-vdW-DF2's tests of this slab with Cl, CO and an adatom, a finer k-mesh than the energies' moved an energy of adsorption by up to 0.03 eV (1.3%), a wider cell (where the site was the same) by 0.01 eV (0.4%), and more held layers by 0.01 eV (0.6%), where the percentages are of those energies' mean size. In rev-vdW-DF2 3.5% of the bulk crystal's phonon modes are imaginary, down to 125i cm⁻¹, so it may distort, though this slab didn't. By that functional's static energies this ending would take up more N wherever the film is stable, so a lone fragment here binds to a face that would probably be partly covered. Vibrations are taken on a rigid slab, so by the reduced mass the stretch of a bond to one of its N, other than H's, can be a quarter or more too low. The film is taken to be this form of the crystal, though it may grow in another, or be amorphous.", "method": "Plane-wave PAW DFT in our DFT code. rev-vdW-DF2 made the structures and vibrations, from starts that learned potentials proposed, and r²SCAN+rVV10, optB88-vdW and RPBE are single points on those structures. optB88-vdW is close kin to rev-vdW-DF2, so their agreement shows little. RPBE has no dispersion, so it binds large fragments too weakly, to the slab and to each other. A star marks what is adsorbed. Energies are electronic, with no zero-point energy unless they say so. PET-MAD ran with D3 dispersion. The slab is Mo108N54, with its lowest 108 atoms held, in a cell of 1.62 nm² by 30 Å, with a dipole correction. Its k-mesh is 2×2 shifted for structures and 2×2 shifted for energies, which are extrapolated from a Gaussian smearing of 0.2 eV. Each energy had a search for lower electronic states. rev-vdW-DF2's also tested for a magnet, and the other methods have spin only where it found one. Each layer is the lowest that was found with every copy whole and touching the slab, and with no atom of the slab over about 1.8 Å from its site. It has to repeat with the cell, so an order that doesn't fit is missed. Copies may not come within bonding distance, of about 1.25 single bonds, except by metal, Si or B atoms, or as bare P. Nothing here tests a layer against breaking up, or against a compound of the film. The cell holds only a few copies, and some counts can't pack evenly in it. So where the binding jumps, and by how much, depends on the cell as well as on the ligand. ", "known_errors": ["Against 9 binding energies of H, O and small molecules on Ru, Rh and Ir, derived from measurements, the mean absolute error was 0.33 eV (29% of the mean size) in rev-vdW-DF2, 0.49 (43%) in r²SCAN+rVV10, 0.33 (29%) in optB88-vdW and 0.29 (25%) in RPBE. In rev-vdW-DF2, all of them were too strong. RPBE's error is mostly that of NH₃ and two alkanes, which it binds too weakly or not at all. In rev-vdW-DF2, 7 differences between them of over 0.2 eV (0.61 on average) were 25% off, and 100% had the right sign. So rev-vdW-DF2 missed our pass mark (0.2 eV and 25%, with differences under 50% off and 85% right in sign). Trends between faces are barely tested. No measured case had a halogen, a precursor or a large ligand, or was on Mo or a compound.", "Against the 7 densest layers seen in vacuum on Ru and Rh, the mean absolute error was 0.10 of a layer (17% of the mean size) in rev-vdW-DF2, 0.14 (23%) in r²SCAN+rVV10, 0.10 (17%) in optB88-vdW and 0.08 (14%) in RPBE. Ours end where one more molecule binds by under 30 kT, partly at assumed temperatures, and Cl's and Br's were 56% and 31% too dense in rev-vdW-DF2, though slow sticking may limit the measured ones. Against 2 measured falls of binding with coverage on Ru, the mean absolute error was 0.18 eV (41% of the mean size) in rev-vdW-DF2, 0.15 (34%) in r²SCAN+rVV10, 0.18 (40%) in optB88-vdW and 0.07 (16%) in RPBE. So rev-vdW-DF2 met our pass mark (20% in the layers, and 0.2 eV and 50% in the falls). No measured case was of a large ligand, or on Mo or a compound.", "For 42 random fragments and faces, a search twice as long from another seed differed by 0.010 eV a copy on average over 216 counts (4% of their mean change with coverage), and 0.24 at worst, where no atom of the slab had moved by over 0.8 Å. Where one had, it was 0.037 eV a copy on average over 69 counts (11% of their mean change with coverage), and 0.23 at worst.", "In 54 random cases with no spin in the narrower cells, VASP's r²SCAN+rVV10 gave the changes in a copy's mean energy with coverage within 0.011 eV of this program's on average (2.4% of their mean size), and 0.05 eV at worst."], "search": "At each count the learned potential PET-MAD began 80 to 112 relaxations, of ordered and random arrangements and of changes to the lowest. Another learned potential also ranked the lowest, with short anneals. DFT relaxed up to 5 of each count, and a lower one may exist.", "reaction": "Mo(solid) + 5 CH4(g) → Mo(Cp)* + 7.5 H2(g)", "how_to_read": "A further copy's energy is the mean for those added since the row before. Structures have z from the clean slab's highest atom, and leave out H. Distances between copies leave out H.", "clean_face_in_rev-vdW-DF2": {"sides_Å": [[12.73, 0.0], [0.0, 12.73]], "repeats_of_its_smallest_cell": 9, "work_function_eV": 4.16, "highest_atoms_Å": "Mo 2.13 0.00 -2.16; Mo 2.13 4.24 -2.16; Mo 2.13 8.49 -2.16; Mo 6.38 0.00 -2.16; Mo 6.38 4.25 -2.17; Mo 6.38 8.49 -2.16; Mo 10.62 0.00 -2.16; Mo 10.62 4.24 -2.16; Mo 10.62 8.49 -2.16; N 12.74 0.00 -2.25; N 12.74 4.24 -2.25; N 12.74 8.49 -2.25; N 4.25 0.00 -2.25; N 4.26 4.24 -2.25; N 4.25 8.49 -2.25; N 8.50 0.00 -2.25; N 8.50 4.24 -2.25; N 8.50 8.49 -2.25; Mo 12.74 2.12 -2.05; Mo 12.74 6.37 -2.05; Mo 12.74 10.61 -2.05; Mo 4.25 2.12 -2.05; Mo 4.25 6.37 -2.05; Mo 4.25 10.61 -2.05; Mo 8.50 2.12 -2.05; Mo 8.50 6.37 -2.05; Mo 8.50 10.61 -2.05; Mo 2.13 2.12 -0.35; Mo 2.13 6.37 -0.34; Mo 2.13 10.61 -0.35; Mo 6.38 2.12 -0.34; Mo 6.38 6.37 -0.34; Mo 6.38 10.61 -0.35; Mo 10.62 2.12 -0.34; Mo 10.62 6.37 -0.35; Mo 10.62 10.61 -0.34; N 2.13 0.00 0.00; N 2.13 4.24 0.00; N 2.13 8.49 0.00; N 6.38 0.00 0.00; N 6.38 4.24 0.00; N 6.38 8.49 0.00; N 10.62 0.00 0.00; N 10.62 4.24 0.00; N 10.62 8.49 0.00; Mo 12.74 0.00 -0.26; Mo 12.74 4.24 -0.25; Mo 12.74 8.49 -0.26; Mo 4.25 0.00 -0.25; Mo 4.25 4.24 -0.26; Mo 4.25 8.49 -0.26; Mo 8.50 0.00 -0.26; Mo 8.50 4.24 -0.26; Mo 8.50 8.49 -0.25"}, "layers": [{"copies": 1, "per_nm²": 0.6, "each_further_copy_eV": {"rev-vdW-DF2": 5.11, "r²SCAN+rVV10": 5.63, "optB88-vdW": 4.98, "RPBE": 6.34, "range": "1.36 eV, 25% of their mean size (0.65 eV without RPBE)", "signs": "agree"}, "in_rev-vdW-DF2": {"copies_by_their_bonds": {"Mo to 4 Mo and 1 N": 1}, "bonds_to_the_slab_Å": {"Mo–Mo": "2.79 to 2.82", "Mo–N": "1.95"}, "mean_bader_charge_e": 0.26, "work_function_eV": 3.97, "largest_move_of_a_slab_atom_Å": 0.4, "structure_Å": "Mo 6.37 0.01 1.54; C 5.18 0.30 3.53; C 5.72 -1.02 3.59; C 7.14 -0.92 3.61; C 7.49 0.46 3.57; C 6.28 1.22 3.52"}}, {"copies": 2, "per_nm²": 1.2, "each_further_copy_eV": {"rev-vdW-DF2": 4.88, "r²SCAN+rVV10": 5.58, "optB88-vdW": 4.92, "RPBE": 6.79, "range": "1.91 eV, 34% of their mean size (0.70 eV without RPBE)", "signs": "agree"}, "mean_of_all_copies_eV": {"rev-vdW-DF2": 5.0, "r²SCAN+rVV10": 5.6, "optB88-vdW": 4.95, "RPBE": 6.57}, "in_rev-vdW-DF2": {"copies_by_their_bonds": {"C to 1 Mo; Mo to 4 Mo": 2}, "bonds_to_the_slab_Å": {"C–Mo": "2.60", "Mo–Mo": "2.49 to 3.05"}, "to_the_nearest_other_copy_Å": "3.30", "contacts_of_bonding_length_between_copies": {"Mo–Mo": 1}, "mean_bader_charge_e": -0.03, "work_function_eV": 3.75, "largest_move_of_a_slab_atom_Å": 0.2, "structure_Å": "Mo -0.46 10.61 1.49; C 1.01 9.45 2.88; C 1.69 10.61 2.36; C 1.01 11.78 2.87; C -0.07 11.33 3.69; C -0.07 9.91 3.69; Mo 8.97 10.61 1.49; C 6.82 10.61 2.36; C 7.50 11.78 2.87; C 8.58 11.32 3.69; C 8.57 9.89 3.69; C 7.50 9.44 2.87"}}, {"copies": 3, "per_nm²": 1.9, "each_further_copy_eV": {"rev-vdW-DF2": 4.24, "r²SCAN+rVV10": 4.81, "optB88-vdW": 4.16, "RPBE": 6.02, "range": "1.86 eV, 39% of their mean size (0.65 eV without RPBE)", "signs": "agree"}, "mean_of_all_copies_eV": {"rev-vdW-DF2": 4.74, "r²SCAN+rVV10": 5.34, "optB88-vdW": 4.69, "RPBE": 6.39}, "in_rev-vdW-DF2": {"copies_by_their_bonds": {"C to 1 Mo; H to 1 Mo; Mo to 4 Mo": 1, "C to 1 Mo; Mo to 4 Mo": 1, "Mo to 4 Mo and 1 N": 1}, "bonds_to_the_slab_Å": {"C–Mo": "2.46 to 2.53", "H–Mo": "2.13", "Mo–Mo": "2.50 to 3.20", "Mo–N": "2.05"}, "to_the_nearest_other_copy_Å": "2.75 to 2.96", "contacts_of_bonding_length_between_copies": {"Mo–Mo": 3}, "mean_bader_charge_e": 0.02, "work_function_eV": 3.59, "largest_move_of_a_slab_atom_Å": 0.34, "structure_Å": "Mo 8.81 6.24 1.62; C 6.62 6.48 2.22; C 7.12 5.31 2.90; C 8.10 5.74 3.83; C 8.23 7.15 3.74; C 7.31 7.63 2.77; Mo -0.52 6.39 1.67; C 0.12 8.50 2.33; C -1.11 8.20 3.00; C -0.84 7.15 3.93; C 0.54 6.82 3.84; C 1.15 7.65 2.87; Mo 10.78 4.04 1.69; C 11.95 2.31 2.83; C 12.10 3.49 3.60; C 10.82 3.88 4.06; C 9.86 2.95 3.56; C 10.57 1.96 2.81"}}, {"copies": 4, "per_nm²": 2.5, "each_further_copy_eV": {"rev-vdW-DF2": 5.25, "r²SCAN+rVV10": 5.87, "optB88-vdW": 5.18, "RPBE": 7.11, "range": "1.93 eV, 33% of their mean size (0.69 eV without RPBE)", "signs": "agree"}, "mean_of_all_copies_eV": {"rev-vdW-DF2": 4.87, "r²SCAN+rVV10": 5.47, "optB88-vdW": 4.81, "RPBE": 6.57}, "in_rev-vdW-DF2": {"copies_by_their_bonds": {"C to 1 Mo; H to 1 Mo; Mo to 4 Mo": 1, "C to 1 Mo; Mo to 5 Mo": 1, "C to 1 Mo; Mo to 4 Mo": 1, "Mo to 4 Mo and 1 N": 1}, "bonds_to_the_slab_Å": {"C–Mo": "2.47 to 2.57", "H–Mo": "2.14", "Mo–Mo": "2.48 to 3.40", "Mo–N": "2.05"}, "to_the_nearest_other_copy_Å": "2.76 to 3.56", "contacts_of_bonding_length_between_copies": {"Mo–Mo": 3}, "mean_bader_charge_e": -0.01, "work_function_eV": 3.55, "largest_move_of_a_slab_atom_Å": 0.34, "structure_Å": "Mo 8.81 6.27 1.62; C 6.62 6.50 2.23; C 7.14 5.35 2.93; C 8.12 5.83 3.85; C 8.22 7.24 3.72; C 7.29 7.68 2.74; Mo 4.49 2.12 1.36; C 2.41 2.16 2.31; C 3.12 3.32 2.82; C 4.21 2.83 3.60; C 4.18 1.41 3.60; C 3.07 0.98 2.82; Mo -0.55 6.35 1.68; C 0.18 8.43 2.36; C -1.06 8.18 3.03; C -0.84 7.10 3.94; C 0.53 6.70 3.84; C 1.17 7.52 2.88; Mo 10.72 4.01 1.70; C 11.63 2.11 2.85; C 11.97 3.28 3.59; C 10.76 3.85 4.07; C 9.67 3.06 3.59; C 10.21 1.98 2.85"}}, {"copies": 5, "per_nm²": 3.1, "each_further_copy_eV": {"rev-vdW-DF2": 4.5, "r²SCAN+rVV10": 4.99, "optB88-vdW": 4.37, "RPBE": 6.35, "range": "1.98 eV, 39% of their mean size (0.62 eV without RPBE)", "signs": "agree"}, "mean_of_all_copies_eV": {"rev-vdW-DF2": 4.8, "r²SCAN+rVV10": 5.37, "optB88-vdW": 4.72, "RPBE": 6.52}, "in_rev-vdW-DF2": {"copies_by_their_bonds": {"C to 1 Mo; H to 1 Mo; Mo to 4 Mo": 2, "Mo to 4 Mo and 1 N": 2, "C to 1 Mo; Mo to 4 Mo": 1}, "bonds_to_the_slab_Å": {"C–Mo": "2.46 to 2.57", "H–Mo": "2.13 to 2.14", "Mo–Mo": "2.51 to 3.19", "Mo–N": "1.99 to 2.05"}, "to_the_nearest_other_copy_Å": "2.76 to 2.99", "contacts_of_bonding_length_between_copies": {"Mo–Mo": 4}, "mean_bader_charge_e": 0.02, "work_function_eV": 3.55, "largest_move_of_a_slab_atom_Å": 0.34, "structure_Å": "Mo 4.51 2.22 1.55; C 4.05 1.12 3.63; C 3.14 0.67 2.64; C 2.36 1.82 2.20; C 2.79 2.95 2.98; C 3.82 2.51 3.85; Mo 8.82 10.77 1.63; C 8.10 11.30 3.83; C 8.20 9.88 3.75; C 7.28 9.43 2.76; C 6.62 10.59 2.21; C 7.14 11.75 2.88; Mo 10.77 0.22 1.69; C 9.74 1.26 3.53; C 10.76 0.42 4.07; C 12.02 0.91 3.62; C 11.77 2.07 2.83; C 10.37 2.29 2.77; Mo -0.50 10.62 1.67; C -0.77 9.92 3.94; C -1.04 8.83 3.05; C 0.18 8.53 2.37; C 1.21 9.41 2.86; C 0.60 10.27 3.82; Mo 6.50 4.45 1.64; C 6.23 6.24 3.16; C 7.63 6.00 3.05; C 7.88 4.69 3.55; C 6.65 4.12 3.96; C 5.62 5.09 3.71"}}, {"copies": 6, "per_nm²": 3.7, "each_further_copy_eV": {"rev-vdW-DF2": 5.27, "r²SCAN+rVV10": 5.83, "optB88-vdW": 5.1, "RPBE": 7.48, "range": "2.38 eV, 40% of their mean size (0.73 eV without RPBE)", "signs": "agree"}, "mean_of_all_copies_eV": {"rev-vdW-DF2": 4.88, "r²SCAN+rVV10": 5.45, "optB88-vdW": 4.79, "RPBE": 6.68}, "in_rev-vdW-DF2": {"copies_by_their_bonds": {"Mo to 4 Mo and 1 N": 3, "C to 1 Mo; H to 1 Mo; Mo to 4 Mo": 2, "Mo to 4 Mo": 1}, "bonds_to_the_slab_Å": {"C–Mo": "2.41 to 2.50", "H–Mo": "2.07 to 2.10", "Mo–Mo": "2.50 to 3.29", "Mo–N": "2.00 to 2.04"}, "to_the_nearest_other_copy_Å": "2.64 to 3.20", "contacts_of_bonding_length_between_copies": {"Mo–Mo": 5}, "mean_bader_charge_e": 0.06, "work_function_eV": 3.57, "largest_move_of_a_slab_atom_Å": 0.32, "structure_Å": "Mo 6.24 0.19 1.70; C 4.87 1.61 2.97; C 6.07 2.31 2.66; C 7.15 1.63 3.30; C 6.60 0.55 4.04; C 5.20 0.53 3.84; Mo 8.04 10.58 1.70; C 8.23 10.46 4.05; C 8.53 9.16 3.56; C 9.70 9.24 2.78; C 10.15 10.60 2.78; C 9.22 11.36 3.57; Mo 2.18 4.48 1.68; C 1.20 5.67 3.43; C 2.31 6.40 2.94; C 3.49 5.64 3.23; C 3.08 4.45 3.90; C 1.67 4.48 4.03; Mo 0.13 2.34 1.67; C -1.01 0.78 2.95; C -0.39 1.62 3.92; C 1.02 1.48 3.80; C 1.31 0.57 2.76; C 0.05 0.13 2.21; Mo 4.86 10.67 1.70; C 2.95 9.58 2.60; C 3.40 10.39 3.67; C 4.71 10.01 4.03; C 5.11 8.93 3.18; C 4.04 8.67 2.27; Mo 10.42 4.42 1.66; C 9.12 5.91 2.94; C 8.64 4.59 3.19; C 9.69 3.86 3.82; C 10.81 4.74 3.98; C 10.46 6.00 3.44"}}, {"copies": 7, "per_nm²": 4.3, "each_further_copy_eV": {"rev-vdW-DF2": 6.82, "r²SCAN+rVV10": 7.39, "optB88-vdW": 6.86, "RPBE": 9.72, "range": "2.90 eV, 38% of their mean size (0.57 eV without RPBE)", "signs": "agree"}, "mean_of_all_copies_eV": {"rev-vdW-DF2": 5.15, "r²SCAN+rVV10": 5.73, "optB88-vdW": 5.08, "RPBE": 7.12}, "in_rev-vdW-DF2": {"copies_by_their_bonds": {"Mo to 4 Mo and 1 N": 3, "C to 1 Mo; H to 1 Mo; Mo to 4 Mo": 2, "Mo to 4 Mo": 2}, "bonds_to_the_slab_Å": {"C–Mo": "2.40 to 2.42", "H–Mo": "2.01 to 2.02", "Mo–Mo": "2.56 to 3.07", "Mo–N": "2.00 to 2.05"}, "to_the_nearest_other_copy_Å": "2.64 to 2.99", "contacts_of_bonding_length_between_copies": {"Mo–Mo": 5, "C–Mo": 1}, "mean_bader_charge_e": 0.02, "work_function_eV": 3.46, "largest_move_of_a_slab_atom_Å": 0.37, "structure_Å": "Mo 0.30 2.35 1.72; C 0.29 1.33 4.16; C -0.46 0.63 3.19; C 0.45 0.19 2.16; C 1.75 0.73 2.49; C 1.62 1.43 3.72; Mo 8.65 2.11 1.60; C 7.65 0.22 2.40; C 6.64 1.27 2.37; C 6.98 2.22 3.38; C 8.17 1.80 4.00; C 8.60 0.58 3.42; Mo 2.35 4.37 1.63; C 4.31 4.85 2.68; C 3.69 3.85 3.49; C 2.53 4.42 4.07; C 2.41 5.76 3.61; C 3.52 6.04 2.76; Mo 8.80 6.61 1.73; C 7.81 7.93 3.73; C 7.17 8.08 2.48; C 6.61 6.79 2.11; C 7.02 5.87 3.14; C 7.68 6.59 4.14; Mo 4.25 10.57 1.41; C 4.24 11.55 3.58; C 2.98 10.91 3.46; C 3.19 9.52 3.37; C 4.59 9.28 3.44; C 5.25 10.53 3.56; Mo 10.79 8.71 1.62; C 12.37 9.95 2.77; C 12.10 8.85 3.63; C 10.75 8.92 4.04; C 10.15 10.06 3.41; C 11.16 10.70 2.63; Mo 10.59 4.21 1.82; C 10.44 5.69 3.58; C 11.81 5.44 3.28; C 12.07 4.08 3.60; C 10.86 3.49 4.08; C 9.86 4.48 4.06"}}, {"copies": 8, "per_nm²": 4.9, "each_further_copy_eV": {"rev-vdW-DF2": 7.89, "r²SCAN+rVV10": 8.59, "optB88-vdW": 7.64, "RPBE": 9.73, "range": "2.09 eV, 25% of their mean size (0.95 eV without RPBE)", "signs": "agree"}, "mean_of_all_copies_eV": {"rev-vdW-DF2": 5.5, "r²SCAN+rVV10": 6.08, "optB88-vdW": 5.4, "RPBE": 7.44}, "in_rev-vdW-DF2": {"copies_by_their_bonds": {"C to 1 Mo; H to 1 Mo; Mo to 4 Mo": 2, "Mo to 4 Mo and 1 N": 2, "Mo to 4 Mo": 2, "Mo to 3 Mo and 1 N": 1, "Mo to 2 Mo and 1 N": 1}, "bonds_to_the_slab_Å": {"C–Mo": "2.43 to 2.49", "H–Mo": "2.11 to 2.15", "Mo–Mo": "2.41 to 3.42", "Mo–N": "2.04 to 2.08"}, "to_the_nearest_other_copy_Å": "2.47 to 2.78", "contacts_of_bonding_length_between_copies": {"C–Mo": 3, "Mo–Mo": 7}, "mean_bader_charge_e": 0.06, "work_function_eV": 3.82, "largest_move_of_a_slab_atom_Å": 0.35, "structure_Å": "Mo 2.11 3.45 1.74; C 3.90 3.71 3.45; C 4.10 2.87 4.58; C 3.21 3.26 5.59; C 2.44 4.34 5.11; C 2.86 4.65 3.79; Mo 8.16 10.34 1.64; C 10.35 10.55 2.23; C 9.91 9.37 2.91; C 8.93 9.75 3.86; C 8.77 11.15 3.80; C 9.65 11.66 2.81; Mo 10.66 4.33 1.73; C 9.59 5.21 3.64; C 10.02 6.27 2.80; C 11.44 6.26 2.78; C 11.89 5.19 3.58; C 10.74 4.53 4.11; Mo 8.73 2.33 1.59; C 7.30 0.89 2.63; C 6.54 2.01 2.16; C 6.97 3.16 2.92; C 7.94 2.73 3.86; C 8.15 1.35 3.68; Mo 4.80 10.71 1.95; C 3.04 11.23 3.44; C 3.84 12.42 3.23; C 5.09 12.19 3.85; C 5.15 10.85 4.28; C 3.86 10.25 4.09; Mo 2.69 9.39 1.84; C 1.66 7.82 4.67; C 0.94 8.86 5.27; C 0.22 9.56 4.28; C 0.50 8.95 3.04; C 1.41 7.86 3.26; Mo -0.13 2.28 1.76; C 0.09 2.18 4.11; C -0.94 1.25 3.81; C -0.38 0.23 3.00; C 0.99 0.52 2.78; C 1.29 1.74 3.46; Mo 6.30 8.28 1.70; C 4.91 7.28 3.41; C 5.40 6.28 2.53; C 6.82 6.24 2.64; C 7.19 7.21 3.62; C 6.02 7.85 4.09"}}], "denser_layers": "With 9 copies DFT's relaxations left no such layer: two copies came within bonding distance (1 start). So the last row is where the search ended, and a real layer may saturate before or after it.", "unevenness": "In rev-vdW-DF2 these counts lie above patches of a thinner and a denser layer: 2 (0.50 eV a cell), 4 (0.38 eV a cell). Either the copies gather into islands, or the cell or the search missed a lower arrangement.", "whether_the_methods_agree_on_further_copies": {"margin_eV": 0.05, "on_each_member's_sign": {"agree": 8, "disagree": 0}, "on_each_pair's_order": {"agree": 24, "disagree": 2, "too_close_to_tell": 2}}, "run_times": ["a search for a fragment's layers with the learned potential PET-MAD (261 atoms): 7,916 s on 16 vCPUs (AMD EPYC).", "anneals by molecular dynamics, and relaxations with a learned potential, and not DFT, 9 runs (173 to 261 atoms): 104 to 193 s each on one shared H100.", "relaxations with a learned potential, and not DFT, 9 runs (173 to 261 atoms): 2 to 5 s each on one shared H100.", "rev-vdW-DF2 relaxation of a slab in our DFT code, 23 runs (162 to 217 atoms): 236 to 3,674 s each on 16 vCPUs (AMD EPYC, Intel Xeon).", "rev-vdW-DF2 single point on a slab in our DFT code, with a search for lower electronic states, 10 runs (162 to 250 atoms): 199 to 3,175 s each on 16 vCPUs (AMD EPYC, Intel Xeon).", "r²SCAN+rVV10 single point on a slab in our DFT code, with a search for lower electronic states, 9 runs (162 to 250 atoms): 294 to 1,018 s each on 16 vCPUs (AMD EPYC, Intel Xeon).", "optB88-vdW single point on a slab in our DFT code, with a search for lower electronic states, 9 runs (162 to 250 atoms): 120 to 279 s each on 16 vCPUs (AMD EPYC, Intel Xeon).", "RPBE single point on a slab in our DFT code, with a search for lower electronic states, 9 runs (162 to 250 atoms): 101 to 201 s each on 16 vCPUs (AMD EPYC, Intel Xeon).", "rev-vdW-DF2 relaxation of a slab in our DFT code, 13 runs (228 to 261 atoms): 428 to 1,361 s each on 32 vCPUs (AMD EPYC, Intel Xeon)."]}